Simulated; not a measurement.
{"title": "β-hydride elimination, on α-cristobalite SiO₂(101) with 4.9 single silanols per nm²: first Si(OEt)₄ binds at O–H and loses OEt as EtOH; and in this step the grafted group's OEt gives a hydrogen to the central atom and leaves", "sort": "β-hydride elimination", "process": "Steps of this sort occur in a precursor's thermal decomposition, as in chemical vapour deposition. These molecules and this surface are one of many combinations that were calculated for comparison, and need not be a working process.", "equation": "O–Si(OEt)₃* → O–SiH(OEt)₂* + MeCH=O", "notation": "A star marks what is bound to the surface. The atoms before a grafted atom count the surface's hydrogens that its ligands have taken, and it may be bonded to more. OEt is ethoxo.", "surface": "α-cristobalite SiO₂(101) with 4.9 single silanols per nm², carrying the product of O–H* + Si(OEt)₄ → O–Si(OEt)₃* + EtOH. Its Si atom is bonded to one O of the face's own", "molecules": ["Si(OEt)₄, tetraethoxysilane (TEOS)"], "series": [{"series": "on α-cristobalite SiO₂(101) with 4.9 single silanols per nm²: first M(OEt)₄ binds at O–H and loses OEt as EtOH; and in this step the grafted group's OEt gives a hydrogen to the central atom and leaves", "what_changes": "the central atom M", "here": "Si"}], "method": {"slab": "The slab was cut from the bulk crystal, with two sheets of tetrahedra. Its lowest layers are held at the bulk's places, and their cut bonds are capped with H. Its top was annealed with the learned potential PET-MAD-S 1.6, and r²SCAN+rVV10 then chose among several forms. The cell has r²SCAN+rVV10's own lattice constants. For this record DFT relaxed all but the 40 held atoms of the slab's 136 (Si₃₃C₆H₃₀O₆₇), in a periodic cell of 12.86 by 12.86 Å at 99° (1.63 nm²) that is 25 Å high.", "dft": "Plane-wave PAW DFT in our DFT code, with a cutoff of 540 eV (around which the plane waves fade out), the Γ point alone, Gaussian smearing of 0.01 eV and a dipole correction. Each gas is one molecule in a box, at the same cutoff. Structures were converged on r²SCAN+rVV10's own forces, to 0.03 eV/Å unless a doubt says otherwise, by our optimiser, in which a learned potential only chooses the next point. Each energy is then a single point with a search for lower electronic states, magnetic ones included. The values in HSE06-D3(BJ), rev-vdW-DF2, RPBE and ωB97M-V are such single points on r²SCAN+rVV10's structures, and not those methods' own minima or saddles. RPBE has no dispersion term, so can put a state that dispersion binds, as it does a large adsorbed molecule, far too high.", "search": "Paths were searched with the potential PET-MAD (PET-MAD-S 1.6, learned from r²SCAN without spin), with D3(BJ) added. From 3 choices of reacting atoms it relaxed 160 poses with the bonds half made, tried to climb from 32 of them to saddles, and drove the bonds from 20 other starts, and found 19 paths, repeats included. A second learned potential made 157 further searches for saddles. 6 of the lowest paths were then tried in DFT. The record gives one that runs downhill from the gas if there is one, and otherwise the lowest, preferring those without side reactions. Each saddle has a negative curvature in DFT, and was followed down on both sides. A lower path, or another reaction altogether, may exist.", "clusters": "A value “on a cluster” is the slab's in ωB97M-V, plus the named method's less ωB97M-V's on C2H8O4Si, which is cut from each structure around the reacting atoms, with H on its 3 cut bonds. A gas is its own cluster. Those runs are our DFT code's, all-electron and scalar-relativistic, with the functionals in x2c-TZVPPall with added diffuse functions, and with no counterpoise correction. CCSD(T) is on restricted Hartree–Fock orbitals, with a frozen core and frozen natural orbitals, in x2c-TZVPPall, and MP2 adds the step to x2c-QZVPPall with diffuse functions, without extrapolating. Whatever the cluster leaves out, such as most of a molecule's binding by dispersion, stays the hybrid's. As a test of the cut, the change from r²SCAN+rVV10 to ωB97M-V in the barrier differs by 0.01 eV between cluster and slab, or 0% of that value.", "zero_point_terms": "They are harmonic, from the vibrations of 12 atoms at and around the reacting bonds, with all the others held. Each is for r²SCAN+rVV10's own states, and needn't suit a method whose value is between others.", "warnings": "The optimiser's points go through the program's interface for dynamics, which can warn of a trajectory's energy whenever the search jumps to an unrelated structure. A real change of electronic state at a given structure shows against its single point, and is then listed as a doubt."}, "known_errors": ["This sort of step hasn't been checked against measurements. Where 17 of our saddles' energies from the gas were set against experiments, mostly for small molecules on silicon and metals, r²SCAN+rVV10 was off by 0.38 eV on average (70% of their mean size), and too low in 16. On the same structures the error was 0.30 eV (55%) in rev-vdW-DF2, 0.28 eV (51%) in RPBE.", "In 97 random steps of this kind, searched with one potential, a second search with twice the tries found a path more than 0.1 eV lower, or one with no barrier, in 16, where barriers averaged 0.9 eV. Three slower ones hadn't ended, and neither search can find a mechanism that wasn't among its routes.", "On our structures, mostly of non-metals, VASP's single points repeated 133 of r²SCAN+rVV10's barriers to 0.008 eV on average (1% of their mean size), and 159 reaction energies to 0.012 eV (1%). A finer k-mesh moved such values by under 0.01 eV on average (under 1%), and by 0.17 eV at most.", "Energies are electronic ones, extrapolated to no smearing, with no zero-point, thermal or entropy terms and no spin–orbit coupling. They hold for this slab and coverage, and the slab's size wasn't varied for this case."], "reacting_bonds": {"site_and_mechanism": "from a CH₂ bonded to one C and one O", "bonds_to_form": ["Si112–H120"], "bonds_to_break": ["C114–H120"], "bonds_free_to_break_or_stay": ["Si112–O115"]}, "outcome": "One saddle was found on the path.", "values": [{"quantity": "barrier", "definition": "The energy of the saddle less that of the surface before the step. The path itself starts 0.06 eV above the latter, and no barrier between those two was calculated.", "eV": {"r²SCAN+rVV10": 3.2, "CCSD(T) on a cluster": 3.52, "HSE06-D3(BJ)": 3.32, "rev-vdW-DF2": 3.06, "RPBE": 3.0, "ωB97M-V": 3.41}, "agreement": "The slab's 4 methods with dispersion span 0.35 eV, or 11% of r²SCAN+rVV10's value.", "zero_point_term_to_add_eV": {"r²SCAN+rVV10": -0.16}}, {"quantity": "reverse barrier", "definition": "The energy of the saddle less that of the path's end.", "eV": {"r²SCAN+rVV10": 1.27, "CCSD(T) on a cluster": 1.61, "HSE06-D3(BJ)": 1.37, "rev-vdW-DF2": 1.3, "RPBE": 1.36, "ωB97M-V": 1.51}, "agreement": "The slab's 4 methods with dispersion span 0.24 eV, or 19% of r²SCAN+rVV10's value.", "zero_point_term_to_add_eV": {"r²SCAN+rVV10": 0.0}}, {"quantity": "reaction energy", "definition": "The energy of the products apart less that of the surface before the step. It's negative where the step releases energy. The surface after was relaxed from this path's end, and may not be in its lowest form.", "eV": {"r²SCAN+rVV10": 2.34, "CCSD(T) on a cluster": 2.34, "HSE06-D3(BJ)": 2.33, "rev-vdW-DF2": 2.1, "RPBE": 1.4, "ωB97M-V": 2.33}, "agreement": "The slab's 4 methods with dispersion agree on the sign, and span 0.24 eV, or 10% of r²SCAN+rVV10's value. RPBE, without dispersion, has the same sign as r²SCAN+rVV10.", "zero_point_term_to_add_eV": {"r²SCAN+rVV10": -0.2}}, {"quantity": "reaction energy before anything leaves", "definition": "The energy of the path's end less that of the surface before the step.", "eV": {"r²SCAN+rVV10": 1.92, "CCSD(T) on a cluster": 1.91, "HSE06-D3(BJ)": 1.95, "rev-vdW-DF2": 1.76, "RPBE": 1.64, "ωB97M-V": 1.9}, "agreement": "The slab's 4 methods with dispersion agree on the sign, and span 0.19 eV, or 10% of r²SCAN+rVV10's value. RPBE, without dispersion, has the same sign as r²SCAN+rVV10.", "zero_point_term_to_add_eV": {"r²SCAN+rVV10": -0.16}}, {"quantity": "desorption energy of what leaves", "definition": "The energy of the products apart less that of the path's end. It includes the surface's relaxation afterwards, and no barrier to it was searched for.", "eV": {"r²SCAN+rVV10": 0.42, "CCSD(T) on a cluster": 0.43, "HSE06-D3(BJ)": 0.39, "rev-vdW-DF2": 0.34, "RPBE": -0.23, "ωB97M-V": 0.44}, "agreement": "The slab's 4 methods with dispersion agree on the sign, and span 0.10 eV, or 24% of r²SCAN+rVV10's value. RPBE, without dispersion, has the opposite sign to r²SCAN+rVV10.", "zero_point_term_to_add_eV": {"r²SCAN+rVV10": -0.04}}], "rate_constants": {"about": "log₁₀ of rates in s⁻¹ over one saddle at one site, by harmonic transition-state theory. Each takes its method's energies, and r²SCAN+rVV10's quantum vibrations of the atoms that the zero-point terms cover, with those under 50 cm⁻¹ raised to that. The spread is that of the methods with dispersion. It isn't the whole error, since tunnelling, other paths, anharmonic motion and the other atoms' entropy are left out. None is given where a barrier is too low for the theory, or from a molecule that the method binds by under 3kT. They haven't been checked against measurements, and aren't rates of growth or etching.", "tables": [{"of": "From the surface before the step over the saddle.", "rates": [{"celsius": 100, "log10_per_second": {"r²SCAN+rVV10": -28.4, "CCSD(T) on a cluster": -32.7, "HSE06-D3(BJ)": -30.0, "rev-vdW-DF2": -26.6, "RPBE": -25.7, "ωB97M-V": -31.2}, "spread_in_decades": 6.1}, {"celsius": 200, "log10_per_second": {"r²SCAN+rVV10": -19.7, "CCSD(T) on a cluster": -23.1, "HSE06-D3(BJ)": -20.9, "rev-vdW-DF2": -18.2, "RPBE": -17.5, "ωB97M-V": -21.9}, "spread_in_decades": 4.9}, {"celsius": 300, "log10_per_second": {"r²SCAN+rVV10": -14.0, "CCSD(T) on a cluster": -16.8, "HSE06-D3(BJ)": -15.0, "rev-vdW-DF2": -12.7, "RPBE": -12.2, "ωB97M-V": -15.8}, "spread_in_decades": 4.1}, {"celsius": 400, "log10_per_second": {"r²SCAN+rVV10": -9.9, "CCSD(T) on a cluster": -12.3, "HSE06-D3(BJ)": -10.8, "rev-vdW-DF2": -8.9, "RPBE": -8.4, "ωB97M-V": -11.5}, "spread_in_decades": 3.4}]}, {"of": "Backwards from the path's end over the saddle. The molecule can desorb instead, so this doesn't rank gases by how readily they react.", "rates": [{"celsius": 100, "log10_per_second": {"r²SCAN+rVV10": -5.8, "CCSD(T) on a cluster": -10.3, "HSE06-D3(BJ)": -7.1, "rev-vdW-DF2": -6.2, "RPBE": null, "ωB97M-V": -9.0}, "spread_in_decades": 4.5}, {"celsius": 200, "log10_per_second": {"r²SCAN+rVV10": -2.2, "CCSD(T) on a cluster": -5.8, "HSE06-D3(BJ)": -3.2, "rev-vdW-DF2": -2.5, "RPBE": null, "ωB97M-V": -4.7}, "spread_in_decades": 3.6}, {"celsius": 300, "log10_per_second": {"r²SCAN+rVV10": 0.1, "CCSD(T) on a cluster": -2.8, "HSE06-D3(BJ)": -0.7, "rev-vdW-DF2": -0.1, "RPBE": null, "ωB97M-V": -2.0}, "spread_in_decades": 2.9}, {"celsius": 400, "log10_per_second": {"r²SCAN+rVV10": 1.8, "CCSD(T) on a cluster": -0.7, "HSE06-D3(BJ)": 1.0, "rev-vdW-DF2": 1.5, "RPBE": null, "ωB97M-V": 0.0}, "spread_in_decades": 2.5}]}]}, "notes": ["A separate search over sites and conformers found no product of this equation alone that lies more than 0.05 eV below this path's."], "states": {"about": "All of these are r²SCAN+rVV10's, unless a key names another method. An atom's number is its place in the cell, and a bonded neighbour is any atom within about 1.3 times the sum of the covalent radii, which at a saddle can be a mere contact. Energies count from the surface before the step, with any arriving gas far away. An imaginary wavenumber is from DFT's curvature along a direction that the optimiser's model gave, so its size is a lower limit. Stiff vibrations are the harmonic ones above 1300 cm⁻¹, of the atoms around the reacting bonds alone. A slab's gap and edges are those of the whole thin slab at its k-points, surface states and underside included, so they aren't the material's own. Where a molecule has no bound empty level, its LUMO is a state of its box. The dipole is the whole cell's, and is positive where its positive end is on top.", "in_order": [{"state": "the surface before the step", "is": "a minimum", "energy_eV": 0.0, "lengths_Å": {"Si112–H120": 2.88, "C114–H120": 1.09, "Si112–O115": 1.61}, "bonded_neighbours_Å": {"Si112": "O115 1.61, O98 1.61, O131 1.63, O123 1.63", "C114": "H119 1.09, H120 1.09, O115 1.44, C113 1.51", "O115": "C114 1.44, Si112 1.61", "H120": "C114 1.09"}, "bader_charges_e": {"Si112": 3.33, "C114": 0.55, "O115": -1.43, "H120": 0.01}, "gap_eV": {"r²SCAN+rVV10": 6.05, "HSE06-D3(BJ)": 7.08}, "band_edges_from_the_vacuum_eV": {"r²SCAN+rVV10": {"highest_filled": -7.14, "lowest_empty": -1.09}, "HSE06-D3(BJ)": {"highest_filled": -7.99, "lowest_empty": -0.9}}, "dipole_e_Å": 0.33}, {"state": "the path's start", "is": "a minimum", "energy_eV": 0.06, "lengths_Å": {"Si112–H120": 2.87, "C114–H120": 1.1, "Si112–O115": 1.61}}, {"state": "the saddle", "is": "a saddle", "energy_eV": 3.2, "lengths_Å": {"Si112–H120": 1.57, "C114–H120": 1.63, "Si112–O115": 2.01}, "angles_deg": {"C114–H120–Si112": 94, "O115–Si112–H120": 77}, "imaginary_wavenumber_per_cm": 432, "bonded_neighbours_Å": {"Si112": "H120 1.57, O98 1.62, O131 1.63, O123 1.68, O115 2.01, C114 2.34", "C114": "H119 1.10, O115 1.28, C113 1.49, Si112 2.34", "O115": "C114 1.28, Si112 2.01", "H120": "Si112 1.57"}, "bader_charges_e": {"Si112": 3.26, "C114": 0.9, "O115": -1.33, "H120": -0.56}, "gap_eV": {"r²SCAN+rVV10": 4.24, "HSE06-D3(BJ)": 5.42}, "dipole_e_Å": 0.66}, {"state": "the path's end", "is": "a minimum", "energy_eV": 1.92, "lengths_Å": {"Si112–H120": 1.47, "C114–H120": 3.18, "Si112–O115": 3.4}, "bonded_neighbours_Å": {"Si112": "H120 1.47, O98 1.61, O131 1.63, O123 1.64", "C114": "H119 1.11, O115 1.21, C113 1.49", "O115": "C114 1.21", "H120": "Si112 1.47"}, "bader_charges_e": {"Si112": 3.22, "C114": 1.08, "O115": -1.18, "H120": -0.7}, "gap_eV": {"r²SCAN+rVV10": 4.52, "HSE06-D3(BJ)": 5.96}, "dipole_e_Å": 0.57}, {"state": "the surface after the step", "is": "a minimum", "lengths_Å": {"Si112–H120": 1.47}, "stiff_vibrations_per_cm": [2268], "bonded_neighbours_Å": {"Si112": "H120 1.47, O98 1.61, O131 1.63, O123 1.63", "H120": "Si112 1.47"}, "bader_charges_e": {"Si112": 3.22, "H120": -0.7}, "gap_eV": {"r²SCAN+rVV10": 6.51, "HSE06-D3(BJ)": 7.51}, "band_edges_from_the_vacuum_eV": {"r²SCAN+rVV10": {"highest_filled": -7.51, "lowest_empty": -1.0}, "HSE06-D3(BJ)": {"highest_filled": -8.34, "lowest_empty": -0.83}}, "dipole_e_Å": 0.4}, {"state": "the leaving gas", "is": "a molecule of C₂H₄O", "bonded_neighbours_Å": {"C114": "H119 1.11, O115 1.20, C113 1.50", "O115": "C114 1.20"}, "bader_charges_e": {"C114": 1.09, "O115": -1.17}, "homo_lumo_gap_eV": {"r²SCAN+rVV10": 4.53, "HSE06-D3(BJ)": 5.96}}]}, "structures": {"about": "Positions in Å of the reacting groups and the atoms that hold them, with the vacuum along +z. The slab is periodic in its plane, so two bonded atoms may be printed a cell apart. The minima and saddles are r²SCAN+rVV10's.", "the path's start": "O98 1.11 11.25 13.83; Si112 1.74 11.35 15.31; C113 -1.66 11.39 15.81; C114 -0.53 11.78 16.73; O115 0.66 11.02 16.46; H116 -1.87 10.32 15.87; H117 -1.42 11.63 14.77; H118 -2.57 11.94 16.07; H119 -0.79 11.58 17.77; H120 -0.31 12.85 16.65; O123 2.31 12.88 15.40; O131 2.99 10.34 15.50", "the saddle": "O98 1.21 11.40 13.73; Si112 1.61 11.31 15.29; C113 -1.63 10.75 15.86; C114 -0.27 10.27 16.22; O115 0.47 9.65 15.39; H116 -2.26 9.85 15.80; H117 -1.64 11.21 14.87; H118 -2.04 11.42 16.60; H119 -0.09 10.12 17.31; H120 0.50 11.71 16.33; O123 2.28 12.85 15.38; O131 2.91 10.48 15.80", "the path's end": "O98 1.11 11.29 13.81; Si112 1.74 11.36 15.29; C113 -2.13 10.31 15.85; C114 -1.52 8.98 15.53; O115 -0.50 8.82 14.91; H116 -3.21 10.27 15.66; H117 -1.67 11.11 15.29; H118 -2.02 10.49 16.92; H119 -2.06 8.10 15.94; H120 0.71 11.11 16.32; O123 2.35 12.87 15.41; O131 2.98 10.32 15.50"}, "run_times": ["search for the lowest product with the learned potential PET-MAD and D3(BJ), 2 runs (136 to 145 atoms): 712 to 726 s each on 16 vCPUs (AMD EPYC).", "first guesses at the step's saddles with the learned potential PET-MAD and D3(BJ), 2 runs (136 to 145 atoms): 667 to 805 s each on 16 vCPUs (AMD EPYC).", "relaxations with a learned potential, and not DFT, 2 runs (129 to 136 atoms): 16 to 67 s each on one shared H100.", "checks of the proposed structures with the learned potential PET-MAD and D3(BJ), 3 runs (136 to 145 atoms): 48 to 212 s each on 8 vCPUs (AMD EPYC, Intel Xeon).", "r²SCAN+rVV10 relaxation in our DFT code, with the learned potential PET-MAD choosing the steps, 11 runs (112 to 136 atoms): 32 to 79 s each on 16 vCPUs (AMD EPYC).", "r²SCAN+rVV10 single point in our DFT code, with a search for lower electronic states, 14 runs (112 to 136 atoms): 43 to 163 s each on 16 vCPUs (AMD EPYC, Intel Xeon).", "r²SCAN+rVV10 relaxation of a molecule in our DFT code, with the learned potential PET-MAD choosing the steps (33 atoms): 28 s on 16 vCPUs (AMD EPYC).", "r²SCAN+rVV10 single point of a molecule in our DFT code, with a search for lower electronic states (33 atoms): 28 s on 16 vCPUs (AMD EPYC).", "search for the step's paths with the learned potential PET-MAD and D3(BJ) (136 atoms): 4,893 s on 16 vCPUs (AMD EPYC).", "searches for saddles and their ends with a learned potential, and not DFT, 3 runs (136 atoms): 39 to 149 s each on one shared H100.", "turning groups about their bonds, with no energies: 2 s on 4 vCPUs (Intel Xeon).", "r²SCAN+rVV10 search for saddles and their ends in our DFT code, with the learned potential PET-MAD choosing the steps (136 atoms): 3,057 s on 16 vCPUs (AMD EPYC).", "r²SCAN+rVV10 relaxation of a molecule in our DFT code, with the learned potential PET-MAD choosing the steps (7 atoms): 57 s on 8 vCPUs (Intel Xeon).", "r²SCAN+rVV10 single point of a molecule in our DFT code, with a search for lower electronic states (7 atoms): 39 s on 8 vCPUs (Intel Xeon).", "rev-vdW-DF2 single point of a molecule in our DFT code, with a search for lower electronic states (7 atoms): 41 s on 8 vCPUs (Intel Xeon).", "RPBE single point of a molecule in our DFT code, with a search for lower electronic states (7 atoms): 28 s on 8 vCPUs (Intel Xeon).", "HSE06-D3(BJ) single point of a molecule in our DFT code, with a search for lower electronic states (7 atoms): 30 s on 8 vCPUs (Intel Xeon).", "ωB97M-V single point of a molecule in our DFT code, with a search for lower electronic states (7 atoms): 85 s on 8 vCPUs (Intel Xeon).", "rev-vdW-DF2 single point in our DFT code, with a search for lower electronic states (136 atoms): 63 s on 16 vCPUs (AMD EPYC).", "RPBE single point in our DFT code, with a search for lower electronic states (136 atoms): 30 s on 16 vCPUs (AMD EPYC).", "HSE06-D3(BJ) single point in our DFT code, with a search for lower electronic states (136 atoms): 14 s on one H100.", "ωB97M-V single point in our DFT code, with a search for lower electronic states (136 atoms): 29 s on one H100.", "rev-vdW-DF2 single points on 3 structures in our DFT code, with a search for lower electronic states (136 atoms): 323 s on 16 vCPUs (Intel Xeon).", "RPBE single points on 3 structures in our DFT code, with a search for lower electronic states (136 atoms): 82 s on 16 vCPUs (AMD EPYC).", "HSE06-D3(BJ) single points on 3 structures in our DFT code, with a search for lower electronic states (136 atoms): 808 s on 16 vCPUs (AMD EPYC).", "ωB97M-V single points on 3 structures in our DFT code, with a search for lower electronic states (136 atoms): 7,628 s on 16 vCPUs (Intel Xeon).", "r²SCAN+rVV10 force constants by finite differences in our DFT code, 4 runs (129 to 136 atoms): 244 to 930 s each on 16 vCPUs (AMD EPYC, Intel Xeon 6975P-C).", "r²SCAN+rVV10 force constants by finite differences in our DFT code (7 atoms): 331 s on 8 vCPUs (Intel Xeon).", "single points of a molecule or a capped cluster in HSE06-D3(BJ), ωB97M-V, r²SCAN+rVV10, in a triple-zeta basis, in our DFT code, 5 runs (7 to 15 atoms): 4 to 10 s each on 8 vCPUs (AMD EPYC 9755).", "CCSD(T) of a molecule or a capped cluster in a triple-zeta basis, with MP2 in a quadruple-zeta one, in our DFT code, 3 runs (15 atoms): 48 to 79 s each on 16 vCPUs (AMD EPYC, Intel Xeon, Intel Xeon 6975P-C).", "CCSD(T) of a molecule or a capped cluster in a triple-zeta basis, with MP2 in a quadruple-zeta one, in our DFT code, 2 runs (7 to 8 atoms): 10 to 28 s each on 8 vCPUs (AMD EPYC 9755)."]}